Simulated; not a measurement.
{"formula": "LiSrN", "space_group": "P4_2/mmc", "property": "surface energy and band edges", "of": {"face": "(1 0 0)", "terminations": ["Li2N, with Sr2N at 1.95 Å beneath it as cut", "Sr2N, with Li2N at 1.95 Å beneath it as cut"]}, "method": {"name": "r²SCAN on a slab", "program": "dft"}, "notes": ["The cut breaks 7.2 Sr–N (2.63 Å) and 3.6 Li–N (1.96 Å) bonds per nm², for the two new faces together.", "The slab's two sides differ, so its energy and stress are their means, and any pair of numbers is in the order of the terminations.", "The slab is bare and stoichiometric. A learned potential (PET-OMat) chose its cut."], "caution": "Some of these results are doubtful; see the notes after them.", "values": {"mean_surface_energy_J_per_m2": null, "ionisation_energy_eV": null, "electron_affinity_eV": null}, "structure": {"cell": {"a": 3.911, "c": 7.059}, "sites": [["Li", "2a", 0, 0, 0], ["Sr", "2f", 0.5, 0.5, 0.25], ["N", "2c", 0, 0.5, 0]], "relaxed_in": "r²SCAN", "starting_structure": "a calculated one from the Materials Project", "slab": {"atoms": 36, "thickness_A": 23.5, "surface_cell": {"a": 3.91, "b": 7.06, "gamma": 90.0}}}, "ground_state": {"method": "r²SCAN", "program": "dft", "energy_above_hull_meV_per_atom": 0, "magnetic_order": "none"}, "notes_on_the_results": {"notes": ["Those differ slightly, which adds to the error of any difference between the runs, and can by itself fail a check.", "As cut, the slab has an electric field inside, from a polar cut or from charge that passes between its sides, and it wasn't relaxed. Another termination of this face needn't have one. Such a field tilts a slab's levels, and makes its energy depend on its thickness. So its figures are unreliable, and none is given as a value.", "The remaining notes are on the crystal's structure and ground state.", "At its size, the gap in r²SCAN is typically 20 to 40% too narrow, by our tests, and can be under half the real one."], "on_the_method": {"known_error": "None applies, since it gives no value."}}, "run_times": {"this_property": ["The learned potential PET-OMat, first guess at the structure, which DFT may not use (6 atoms): 6 s on 4 vCPUs (AMD EPYC).", "The learned potential PET-OMat, screening and relaxations of candidate slabs, 3 runs (at most 128 atoms): from 54 s (1 face) to 9.3 min (12 faces) on 16 vCPUs (AMD EPYC), summing to 12 min.", "r²SCAN single point, 14 runs: from 16 s (12 atoms, 980 k-points) to 76 s (42 atoms, 98 k-points, cell with vacuum) on 16 vCPUs (AMD EPYC), summing to 8.8 min.", "r²SCAN single point, 7 runs: from 8 s (6 atoms, 288 k-points) to 33 s (6 atoms, 1,862 k-points) on 4 vCPUs (AMD EPYC), summing to 2.1 min.", "r²SCAN relaxation in a fixed cell, 9 runs (cell with vacuum): from 18 s (24 atoms, 18 k-points, 5 steps) to 91 s (72 atoms, 12 k-points, 7 steps) on 16 vCPUs (AMD EPYC), summing to 7.0 min.", "r²SCAN single point with band energies, 3 runs (16 k-points, bands at 21 k-points, cell with vacuum): from 58 s (72 atoms) to 1.9 min (84 atoms) on 16 vCPUs (AMD EPYC), summing to 4.5 min.", "r²SCAN single point with band energies, 2 runs (6 atoms, bands at 1 k-point): 6 s (128 k-points) and 6 s (216 k-points) on 4 vCPUs (AMD EPYC).", "HSE06 single point (6 atoms, 128 k-points): 6 s on 16 vCPUs (AMD EPYC).", "HSE06 single point, 3 runs (cell with vacuum): from 94 s (60 atoms, 5 k-points) to 2.3 min (48 atoms, 10 k-points) on 16 vCPUs (AMD EPYC), summing to 5.8 min.", "r²SCAN single point, 2 runs (98 k-points, cell with vacuum): 46 s (24 atoms) and 76 s (36 atoms) on 16 vCPUs (AMD EPYC).", "HSE06 single point (24 atoms, 18 k-points, cell with vacuum): 6.1 min on 16 vCPUs (AMD EPYC).", "Together these used 13 vCPU-hours.", "These runs were for 6 cuts of its faces together."]}}